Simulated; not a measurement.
{"formula": "Sr2CuGe2", "space_group": "C2/m", "property": "electric field gradients and quadrupole couplings", "method": {"name": "r²SCAN", "program": "dft", "known_error": "In our tests on 74 crystals, 83 quadrupole couplings of various elements lay typically 10% from the measured ones, and within 25% four times in five, though small ones can be far off."}, "notes": ["The gradients are for atoms at rest. Vzz is the tensor's principal value of largest size. A coupling is the size of eQVzz/h, for the isotope's tabulated quadrupole moment Q (Stone, IAEA, INDC(NDS)-0833, 2021). A site's number counts its element's sites in the structure's order."], "caution": "Some of these results are doubtful; see the notes after them.", "values": {"sites": {"Sr1": {"Vzz_1e21_V_per_m2": -3.27, "asymmetry": 0.27, "isotope": "87Sr", "quadrupole_coupling_size_MHz": 24.1, "highest_NQR_line_MHz": 3.99}, "Sr2": {"Vzz_1e21_V_per_m2": -2.39, "asymmetry": 0.44, "isotope": "87Sr", "quadrupole_coupling_size_MHz": 17.6, "highest_NQR_line_MHz": 2.89}, "Cu": {"Vzz_1e21_V_per_m2": 7.74, "asymmetry": 0.22, "Vzz_axis": "at 90° to its shortest bond (to Ge)", "isotope": "63Cu", "quadrupole_coupling_size_MHz": 41.2, "highest_NQR_line_MHz": 20.8}, "Ge1": {"Vzz_1e21_V_per_m2": -2.35, "asymmetry": 0.64, "isotope": "73Ge", "quadrupole_coupling_size_MHz": 11.1, "highest_NQR_line_MHz": 1.79}, "Ge2": {"Vzz_1e21_V_per_m2": 8.95, "asymmetry": 0.66, "isotope": "73Ge", "quadrupole_coupling_size_MHz": 42.4, "highest_NQR_line_MHz": 6.81}}}, "structure": {"cell": {"a": 11.549, "b": 4.388, "c": 11.151, "beta": 116.11}, "sites": [["Sr", "4i", 0.1014, 0, 0.3996], ["Sr", "4i", 0.2882, 0, 0.851], ["Cu", "4i", 0.4404, 0, 0.1843], ["Ge", "4i", 0.0382, 0, 0.9123], ["Ge", "4i", 0.394, 0, 0.3874]], "relaxed_in": "r²SCAN", "starting_structure": "a calculated one from the Alexandria database"}, "ground_state": {"method": "r²SCAN", "program": "dft", "energy_above_hull_meV_per_atom": 29, "magnetic_order": "none"}, "notes_on_the_results": {"notes": ["By Löwdin's projections, Cu's d orbitals hold 9.73 electrons, and dxy + dx²−y² − (dxz + dyz)/2 − dz² is −0.04, with z along the axis of Vzz. These counts move charge from anions to cations, so they compare only between sites with like neighbours, and to about 0.03 electron. A positive imbalance makes Vzz more positive, but uneven p orbitals, which aren't counted, often outweigh it.", "At Sr1, Sr2, Ge1 and Ge2, a coarser mesh of k-points may change the gradient by up to a quarter, or by 0.04 × 10²¹ V/m² where it is small."]}, "run_times": {"this_property": ["r²SCAN single point with electric field gradients, 2 runs (10 atoms): 30 s (864 k-points) and 49 s (1,680 k-points) on 16 vCPUs (AMD EPYC).", "r²SCAN single point (10 atoms, 400 k-points): 24 s on 16 vCPUs (AMD EPYC).", "Together these used 27 vCPU-minutes."]}}